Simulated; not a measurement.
{"formula": "YMn2Al9", "space_group": "P6/mmm", "property": "electric field gradients and quadrupole couplings", "method": {"name": "r²SCAN", "program": "dft", "known_error": "In our tests on 74 crystals, none a known magnet or with a U, 83 quadrupole couplings lay typically 10% from the measured ones, but small ones can be far off, and in four salts with nearly degenerate d orbitals Fe's Mössbauer splittings were mostly 1.6 to 3 times too large."}, "notes": ["The gradients are for atoms at rest. Vzz is the tensor's principal value of largest size. A coupling is the size of eQVzz/h, for the isotope's tabulated quadrupole moment Q (Stone, IAEA, INDC(NDS)-0833, 2021). A site's number counts its element's sites in the structure's order.", "The remaining notes are on the crystal's structure and ground state.", "r²SCAN can give a metal moments that are too large, or that the real one lacks, and can choose the wrong order."], "caution": "Some of these results are doubtful; see the notes after them.", "structure": {"cell": {"a": 8.657, "c": 3.021}, "sites": [["Y", "1a", 0, 0, 0], ["Mn", "2c", "1/3", "2/3", 0], ["Al", "3f", 0.5, 0, 0], ["Al", "6m", 0.1883, 0.3766, 0.5]], "relaxed_in": "r²SCAN", "starting_structure": "a guess, made by putting other elements into a structure that a learned potential had relaxed, and scaling its cell"}, "values": {"sites": {"Y": {"Vzz_1e21_V_per_m2": 5.97, "asymmetry": 0.06}, "Mn": {"Vzz_1e21_V_per_m2": 1.83, "asymmetry": 0.38, "isotope": "55Mn", "quadrupole_coupling_size_MHz": 14.6, "highest_NQR_line_MHz": 4.27}, "Al1": {"Vzz_1e21_V_per_m2": -4.59, "asymmetry": 0.06, "Vzz_axis": "at right angles to c (towards a neighbouring Mn)", "isotope": "27Al", "quadrupole_coupling_size_MHz": 16.3, "highest_NQR_line_MHz": 4.88}, "Al2": {"Vzz_1e21_V_per_m2": -1.77, "asymmetry": 0.42, "Vzz_axis": "at right angles to c", "isotope": "27Al", "quadrupole_coupling_size_MHz": 6.28, "highest_NQR_line_MHz": 1.82}}}, "ground_state": {"method": "r²SCAN", "program": "dft", "energy_above_hull_meV_per_atom": 125, "magnetic_order": "ferrimagnetic", "kind_of_order_is_decided_in_this_method": false}, "notes_on_the_results": {"notes": ["At Y and Mn, a coarser mesh of k-points may change the gradient by up to a quarter, or by 0.04 × 10²¹ V/m² where it is small.", "The gradients are those of the magnetic state, whose order, uneven filling of the orbitals or slight distortion can give a site a gradient or an asymmetry that the structure's symmetry forbids. Where it makes a site's atoms differ, the largest is given. Vzz runs from −4.59 to −4.41 at Al1. An NQR line leaves out the hyperfine field of that order, which would split it.", "The remaining notes are on the crystal's structure and ground state.", "The crystal's relaxation moved far from the starting structure.", "The magnetic order is undecided, since the runs disagree on how the lowest states rank."]}, "run_times": {"this_property": ["r²SCAN single point with electric field gradients, 2 runs (24 atoms, spin-polarised): 55 s (240 k-points) and 91 s (450 k-points) on 16 vCPUs (AMD EPYC).", "r²SCAN single point (24 atoms, 288 k-points, spin-polarised): 94 s on 16 vCPUs (AMD EPYC).", "Together these used 64 vCPU-minutes."]}}